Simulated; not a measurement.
{"series": "MoO2F* → MoOF* + O*, on the clean faces of conductors", "what_changes": "the face", "about": "These values are gathered from the members' own records, and the series may have further members that aren't given here. A pair of members is compared in the methods that have both. The methods disagree on it if two put it in opposite orders, each by more than any stated margin, and it's otherwise too close to tell if one is within that margin. Signs are counted likewise. A percentage is null where the mean size is within the margin. Agreement between methods doesn't show that they're right.", "quantities": [{"quantity": "the reaction's energy, in eV", "methods_and_checks": ["Plane-wave PAW DFT. rev-vdW-DF2 made the structures and vibrations, from starts that learned potentials proposed, and r²SCAN+rVV10, optB88-vdW and RPBE are single points on those structures. optB88-vdW is close kin to rev-vdW-DF2, so their agreement shows little, and RPBE has no dispersion, so it binds large fragments too weakly. A star marks what is adsorbed. Each fragment is alone in its cell on a clean face, where a film that grows is crowded and rough. Energies are electronic, with no zero-point energy unless they say so. Against 9 binding energies of H, O and small molecules on Ru, Rh and Ir, derived from measurements, the mean absolute error was 0.33 eV (29% of the mean size) in rev-vdW-DF2, 0.49 (43%) in r²SCAN+rVV10, 0.33 (29%) in optB88-vdW and 0.29 (25%) in RPBE. In rev-vdW-DF2, all of them were too strong. RPBE's error is mostly that of NH₃ and two alkanes, which it binds too weakly or not at all. In rev-vdW-DF2, 7 differences between them of over 0.2 eV (0.61 on average) were 25% off, and 100% had the right sign. So rev-vdW-DF2 missed our pass mark (0.2 eV and 25%, with differences under 50% off and 85% right in sign). Trends between faces are barely tested. No measured case had a halogen, a precursor or a large ligand, or was on Mo or a compound. In all 26 whole reactions that were checked against tabulated enthalpies (of metal halides, carbonyls and RuO₄), all four methods put the way from the gaseous precursor to the film too far uphill, by a mean 1.6 to 1.9 eV a molecule (47% to 57% of the mean size). Their spread doesn't show this error, and how it's shared among the steps is unknown."], "members": [{"member": "Mo(110)", "rev-vdW-DF2": -0.43, "r²SCAN+rVV10": -0.43, "optB88-vdW": -0.46, "RPBE": -0.49}, {"member": "Mo(111)", "rev-vdW-DF2": 0.43, "r²SCAN+rVV10": 0.51, "optB88-vdW": 0.44, "RPBE": 0.53}, {"member": "Mo(321)", "rev-vdW-DF2": -0.37, "r²SCAN+rVV10": -0.45, "optB88-vdW": -0.37, "RPBE": -0.35}], "agreement": {"margin": 0.05, "all methods but RPBE": {"on_each_member's_sign": {"agree": 3, "disagree": 0}, "on_each_pair's_order": {"agree": 2, "disagree": 0, "too_close_to_tell": 1}}, "all methods": {"on_each_member's_sign": {"agree": 3, "disagree": 0}, "on_each_pair's_order": {"agree": 2, "disagree": 0, "too_close_to_tell": 1}}, "r²SCAN+rVV10 against rev-vdW-DF2": {"on_each_member's_sign": {"agree": 3, "disagree": 0}, "on_each_pair's_order": {"agree": 2, "disagree": 0, "too_close_to_tell": 1}, "mean_difference": 0.0, "mean_absolute_difference_as_percent_of_the_mean_size": 13.0, "mean_absolute_difference_in_changes_between_members_as_percent_of_their_mean_size": 18.6}, "optB88-vdW against rev-vdW-DF2": {"on_each_member's_sign": {"agree": 3, "disagree": 0}, "on_each_pair's_order": {"agree": 3, "disagree": 0}, "mean_difference": -0.00667, "mean_absolute_difference_as_percent_of_the_mean_size": 3.3, "mean_absolute_difference_in_changes_between_members_as_percent_of_their_mean_size": 4.7}, "RPBE against rev-vdW-DF2": {"on_each_member's_sign": {"agree": 3, "disagree": 0}, "on_each_pair's_order": {"agree": 3, "disagree": 0}, "mean_difference": 0.02, "mean_absolute_difference_as_percent_of_the_mean_size": 14.6, "mean_absolute_difference_in_changes_between_members_as_percent_of_their_mean_size": 18.6}}}, {"quantity": "the barrier, as the rise from the reactants to the highest of them, the top and the products, in eV", "methods_and_checks": ["Plane-wave PAW DFT. rev-vdW-DF2 made the structures and vibrations, from starts that learned potentials proposed, and r²SCAN+rVV10, optB88-vdW and RPBE are single points on those structures. optB88-vdW is close kin to rev-vdW-DF2, so their agreement shows little, and RPBE has no dispersion, so it binds large fragments too weakly. A star marks what is adsorbed. Each fragment is alone in its cell on a clean face, where a film that grows is crowded and rough. Energies are electronic, with no zero-point energy unless they say so. Against 15 barriers of small molecules on Ru, Rh, Ir and NiAl, derived from measurements (three are those of functionals that match molecular beams, one of them RPBE), the mean absolute error was 0.41 eV (46% of the mean size) in rev-vdW-DF2, 0.50 (55%) in r²SCAN+rVV10, 0.35 (39%) in optB88-vdW and 0.16 (18%) in RPBE. On average rev-vdW-DF2 put the 7 from the gas 0.56 eV (77%) too low, the 5 splittings on the surface 0.29 eV (31%) too low and the 3 recombinations 0.28 eV (22%) too high. In rev-vdW-DF2, 29 differences between them of over 0.2 eV (0.87 on average) were 58% off, and 86% had the right sign. So rev-vdW-DF2 missed our pass mark (0.2 eV and 25%, with differences under 50% off and 85% right in sign). RPBE met it. Trends between faces are barely tested. No measured case had a halogen, a precursor or a large ligand, or was on Mo or a silicide. In all 26 whole reactions that were checked against tabulated enthalpies (of metal halides, carbonyls and RuO₄), all four methods put the way from the gaseous precursor to the film too far uphill, by a mean 1.6 to 1.9 eV a molecule (47% to 57% of the mean size). Their spread doesn't show this error, and how it's shared among the steps is unknown."], "members": [{"member": "Mo(110)", "rev-vdW-DF2": 0.25, "r²SCAN+rVV10": 0.22, "optB88-vdW": 0.22, "RPBE": 0.2}, {"member": "Mo(111)", "rev-vdW-DF2": 1.0, "r²SCAN+rVV10": 1.16, "optB88-vdW": 0.95, "RPBE": 0.71}, {"member": "Mo(321)", "rev-vdW-DF2": 0.69, "r²SCAN+rVV10": 0.69, "optB88-vdW": 0.68, "RPBE": 0.62}], "agreement": {"margin": 0.05, "all methods but RPBE": {"on_each_member's_sign": {"agree": 3, "disagree": 0}, "on_each_pair's_order": {"agree": 3, "disagree": 0}}, "all methods": {"on_each_member's_sign": {"agree": 3, "disagree": 0}, "on_each_pair's_order": {"agree": 3, "disagree": 0}}, "r²SCAN+rVV10 against rev-vdW-DF2": {"on_each_member's_sign": {"agree": 3, "disagree": 0}, "on_each_pair's_order": {"agree": 3, "disagree": 0}, "mean_difference": 0.0433, "mean_absolute_difference_as_percent_of_the_mean_size": 9.8, "mean_absolute_difference_in_changes_between_members_as_percent_of_their_mean_size": 25.3}, "optB88-vdW against rev-vdW-DF2": {"on_each_member's_sign": {"agree": 3, "disagree": 0}, "on_each_pair's_order": {"agree": 3, "disagree": 0}, "mean_difference": -0.03, "mean_absolute_difference_as_percent_of_the_mean_size": 4.6, "mean_absolute_difference_in_changes_between_members_as_percent_of_their_mean_size": 5.3}, "RPBE against rev-vdW-DF2": {"on_each_member's_sign": {"agree": 3, "disagree": 0}, "on_each_pair's_order": {"agree": 3, "disagree": 0}, "mean_difference": -0.137, "mean_absolute_difference_as_percent_of_the_mean_size": 21.1, "mean_absolute_difference_in_changes_between_members_as_percent_of_their_mean_size": 32.0}}}]}